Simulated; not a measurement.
{"conductor": "Os (hcp)", "boundary": "(22-41)[1-100] symmetric tilt boundary", "disorientation_deg": 18, "series": ["The resistance of grain boundaries in Os (hcp): symmetric tilt about [1-100]", "The resistance of grain boundaries in Os (hcp): twins by 180° about the boundary's normal", "The resistance of the (22-41)[1-100] symmetric tilt boundary in hcp conductors"], "method": "Landauer transmission at zero bias between two semi-infinite perfect crystals, from plane-wave PAW DFT in our DFT code, in r²SCAN, PBEsol, LAK (the meta-GGA of Lebeda, Aschebrock and Kümmel) and PBEsol+SOC (with spin–orbit coupling), all on one structure. The junction's potential comes from a slab of 142 atoms, with about 15 Å or more of each crystal, k-points that span 38 Å or more, a Gaussian smearing of 0.1 eV and no search for lower electronic states. Each crystal's potential comes from a bulk run of its own. The plane waves fade out smoothly around 540 eV in r²SCAN, 330 eV in PBEsol, 570 eV in LAK and 330 eV in PBEsol+SOC. The conductance per area, G, is averaged over the electrons' energies at 300 K, with the atoms at rest, and is summed over 530 inequivalent k-points in r²SCAN, which the program refined. With G₁ and G₂ the perfect crystals' ballistic conductances, the specific resistance is 1/G − (1/G₁ + 1/G₂)/2, a formula that takes the arriving electrons' directions to be randomised. 1 fΩ m² is 10⁻¹⁵ Ω m². In r²SCAN, PBEsol, LAK and PBEsol+SOC we left out the program's second self-consistent run, at 300 K and on refined k-points.", "structure_found_by": "The clean boundary is flat, ordered and at 0 K. 941 trials on interatomic potentials, ranked by the learned potential PET-MAD, proposed its forms. r²SCAN relaxed the best in a periodic bicrystal, whose boundaries are about 12 Å apart, and this is the lowest that ended soundly, or the simplest that ties with it. It was then set between two perfect crystals at r²SCAN's lattice, which were held at the offset of that bicrystal's grains, and r²SCAN relaxed the 19 Å between them again, in a slab with about 7 Å or more of each.", "tests": "On 15 ordered grain boundaries in 11 conductors, 25 Å of each crystal in the slab changed the resistance by at most 0.5%. Relaxing a region about 10 Å thicker around each of those boundaries changed its resistance by at most 2%. As a second code, SIESTA with TBtrans repeated 200 of our smaller ordered boundaries in PBEsol, on the same structures and by the same formula. Of those, 95 had a guest, and 183 were drawn at random. It gave no result on 2 more. Our DFT code's whole resistance differed from SIESTA's by a median 1.3%, and by at most 20%.", "lab_check": "This method missed its lab check. As a share of what measured polycrystals show for each boundary crossed, which is itself uncertain by up to twofold, the median resistance of clean coincidence boundaries was about 90% in Al, 20% in Cu and 20% in Ni. Against less certain measurements it was about 50% in Au and 80% in Mo. Aluminium's coherent twin resisted 9 times as much as in its one measurement, in each of two programs. Earlier studies by this method missed too, as real boundaries in bulk metals resisted more than the calculated ones.", "results": {"r²SCAN": {"specific_resistance_fOhm_m2": 0.735, "conductance_per_fOhm_m2": 0.6392, "perfect_crystal's_ballistic_conductance_per_fOhm_m2": 1.21, "percent_of_channels_reflected": 47.0, "program's_estimate_of_the_k_sum's_error_in_the_conductance_percent": 0.8}, "PBEsol": {"specific_resistance_fOhm_m2": 0.718, "conductance_per_fOhm_m2": 0.6494, "perfect_crystal's_ballistic_conductance_per_fOhm_m2": 1.22, "percent_of_channels_reflected": 46.6, "program's_estimate_of_the_k_sum's_error_in_the_conductance_percent": 0.8}, "LAK": {"specific_resistance_fOhm_m2": 0.807, "conductance_per_fOhm_m2": 0.5991, "perfect_crystal's_ballistic_conductance_per_fOhm_m2": 1.16, "percent_of_channels_reflected": 48.4, "program's_estimate_of_the_k_sum's_error_in_the_conductance_percent": 0.7}, "PBEsol+SOC": {"specific_resistance_fOhm_m2": 0.768, "conductance_per_fOhm_m2": 0.6102, "perfect_crystal's_ballistic_conductance_per_fOhm_m2": 1.15, "percent_of_channels_reflected": 46.9, "program's_estimate_of_the_k_sum's_error_in_the_conductance_percent": 0.8}}, "range_across_methods_as_percent_of_their_mean": 11.8, "resistivity_that_one_such_boundary_across_a_line_every_10_nm_would_add_uOhm_cm": {"r²SCAN": 7.35, "PBEsol": 7.18, "LAK": 8.07, "PBEsol+SOC": 7.68}, "copper_calculated_likewise": {"boundary": "Σ5 (210)[001] symmetric tilt boundary", "specific_resistance_fOhm_m2": {"r²SCAN": 0.142, "PBEsol": 0.14, "LAK": 0.146}, "this_boundary's_over_that": {"r²SCAN": 5.2, "PBEsol": 5.1, "LAK": 5.5}}, "the_boundary": {"about": "In r²SCAN, for the clean boundary in the periodic bicrystal. A bond joins atoms within 3.28 Å. An atom is disturbed if its neighbours lie, as a root mean square, over a tenth of the shortest bond from their places in either grain.", "lattice_constants_A": [2.738, 2.738, 4.318], "energy_J_m2": 2.394, "excess_volume_A3_per_A2": 0.29, "repeat's_area_A2": 41.5, "the_boundary's_plane_is": "a glide plane", "disturbed_atoms_per_nm2": 28.9, "net_bonds_missing_per_nm2": 16.9, "shortest_distances_A": {"bicrystal": {"Os–Os": 2.47}, "bulk": {"Os–Os": 2.68}}}, "its_electrons": {"method": "r²SCAN", "percent_reflected_at_0.15_eV_below_the_Fermi_level_at_it_and_0.15_eV_above": [46, 47, 47], "least_and_most_Bader_charge_e": {"between_the_crystals": {"Os": [-0.04, 0.03]}, "in_the_lower_crystal": {"Os": 0.0}}}, "structure": {"repeat_in_the_plane_A": [[4.7424, 0.0, 0.0], [-2.3712, 8.7429, 0.0]], "lower_crystal": {"fills_the_heights_below_A": 3.185, "vectors_A": [[4.7424, 0.0, 0.0], [-2.3712, 8.7429, 0.0], [0.0, -4.2643, 0.6761]], "atoms_A": [["Os", 2.766, -1.066, 6.397], ["Os", 4.347, 1.066, 6.058]]}, "atoms_between_A": [["Os", 4.348, 0.64, 3.36], ["Os", 0.395, 7.252, 3.688], ["Os", 1.977, 5.113, 4.025], ["Os", 0.397, 2.982, 4.379], ["Os", 1.977, 0.859, 4.718], ["Os", -1.974, 7.467, 5.035], ["Os", -0.395, 5.324, 5.364], ["Os", 2.768, 3.195, 5.73], ["Os", 4.352, 1.077, 6.081], ["Os", 0.396, 7.684, 6.379], ["Os", 1.974, 5.534, 6.704], ["Os", 0.393, 3.409, 7.116], ["Os", 1.982, 1.292, 7.436], ["Os", -1.975, 7.899, 7.725], ["Os", -0.408, 5.746, 8.02], ["Os", 2.773, 3.606, 8.481], ["Os", -0.384, 1.498, 8.821], ["Os", 0.395, 8.139, 9.058], ["Os", 1.948, 5.943, 9.329], ["Os", 0.408, 3.808, 9.853], ["Os", 1.988, 1.708, 10.216], ["Os", -1.986, 8.344, 10.426], ["Os", -0.431, 6.203, 10.589], ["Os", 2.817, 3.99, 11.221], ["Os", -0.348, 1.918, 11.749], ["Os", 0.399, 8.48, 11.766], ["Os", 1.916, 6.334, 11.86], ["Os", -0.455, 6.334, 13.05], ["Os", -1.972, 8.48, 13.144], ["Os", 2.023, 1.918, 13.161], ["Os", 0.446, 3.99, 13.688], ["Os", 1.94, 6.203, 14.321], ["Os", 0.385, 8.344, 14.484], ["Os", -0.384, 1.708, 14.694], ["Os", 2.779, 3.808, 15.057], ["Os", -0.423, 5.943, 15.581], ["Os", -1.976, 8.139, 15.852], ["Os", 1.987, 1.498, 16.089], ["Os", 0.402, 3.606, 16.429], ["Os", 1.963, 5.746, 16.89], ["Os", 0.396, 7.899, 17.185], ["Os", 4.353, 1.292, 17.474], ["Os", 2.764, 3.409, 17.794], ["Os", -0.397, 5.534, 18.206], ["Os", -1.975, 7.684, 18.531], ["Os", 1.981, 1.077, 18.829], ["Os", 0.397, 3.195, 19.179], ["Os", 1.976, 5.324, 19.546], ["Os", 0.397, 7.467, 19.875], ["Os", 4.348, 0.859, 20.192], ["Os", 2.769, 2.982, 20.531], ["Os", -0.395, 5.113, 20.885], ["Os", 2.766, 7.252, 21.222], ["Os", 1.977, 0.64, 21.55]], "upper_crystal": {"fills_the_heights_above_A": 21.725, "vectors_A": [[-4.7424, 0.0, 0.0], [2.3712, -8.7429, 0.0], [0.0, 4.2643, 0.6761]], "atoms_A": [["Os", -0.395, 9.809, 18.851], ["Os", -1.976, 7.677, 18.513]]}}, "run_times": ["r²SCAN relaxation between two leads, in our DFT code (96 atoms): 299 s on 32 vCPUs (Intel Xeon).", "r²SCAN transmission in our DFT code (142 atoms): 143 s on one H100.", "PBEsol transmission in our DFT code (142 atoms): 158 s on one H100.", "LAK transmission in our DFT code (142 atoms): 135 s on one H100.", "PBEsol+SOC transmission in our DFT code (142 atoms): 657 s on one H100."]}